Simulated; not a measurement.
{"formula": "PdAgAuAl", "space_group": "P4mm", "property": "relaxed structure and formation energy", "method": {"name": "r²SCAN", "program": "dft", "known_error": "On alloys and other crystals with few anions or none in our tests, it missed measured formation enthalpies by 0.05 eV per atom and volumes by 1.5% on average. Its competing phases and elements may have used any of our builds. Put on one zero, their energies agreed within 0.13 meV per atom in nine of ten, but about one magnetic run in fifty ended in another state."}, "notes": ["A learned potential took the relaxation's first steps, and DFT finished it. No distortion of lower symmetry was looked for, except any that an order of spins or orbitals brings, so the crystal may be unstable against one.", "The values with spin–orbit coupling rest on a further run, with no atom moved. All the others leave it out.", "The hull is built from a list of measured and predicted phases of these elements, in the same method. Most of those were relaxed by a learned potential and then loosely by DFT, which in a few left the potential's cell as it was.", "In our tests the cohesive energies of 22 transition metals missed by 0.4 eV per atom on average, and a compound carries its elements' errors in proportion.", "The states at the Fermi level are averaged over about 0.1 eV.", "The formation energy is relative to fcc Pd (ferromagnetic in r²SCAN, unlike the real metal; the moments lower that metal by about 10 meV per Pd atom), fcc Ag, fcc Au and fcc Al.", "Our list of phases has no other structure of this formula, so none was compared."], "structure": {"cell": {"a": 3.001, "c": 7.052}, "sites": [["Pd", "1a", 0, 0, 0], ["Ag", "1b", 0.5, 0.5, 0.2765], ["Au", "1a", 0, 0, 0.564], ["Al", "1b", 0.5, 0.5, 0.8009]], "relaxed_in": "r²SCAN", "before_relaxation": {"source": "a calculated one from the Alexandria database", "space_group": "P4mm", "cell": {"a": 3.017, "c": 7.193}, "sites": [["Pd", "1a", 0, 0, 0], ["Ag", "1b", 0.5, 0.5, 0.2778], ["Au", "1a", 0, 0, 0.5669], ["Al", "1b", 0.5, 0.5, 0.8033]]}}, "values": {"formation_energy_eV_per_atom": -0.443, "energy_above_hull_meV_per_atom": 60, "cohesive_energy_eV_per_atom": 3.94, "band_gap_eV": 0.0, "states_at_fermi_level_per_eV_per_atom": 0.28, "unenhanced_sommerfeld_coefficient_mJ_per_K2_per_mol_of_atoms": 0.66, "density_g_per_cm3": 11.46, "volume_Å3_per_atom": 15.88, "magnetic_order": "none", "formation_energy_with_spin_orbit_eV_per_atom": -0.447, "band_gap_with_spin_orbit_eV": 0.0, "states_at_fermi_level_with_spin_orbit_per_eV_per_atom": 0.28, "dimensions_of_bonding": 3, "is_polar": true, "nearest_neighbours_Å": {"Pd–Al": 2.54, "Au–Al": 2.7, "Pd–Ag": 2.88}, "neighbours": {"Pd": "4 Al at 2.54 Å, 4 Ag at 2.88 Å, 4 Pd at 3.00 Å and 1 Au at 3.07 Å", "Ag": "4 Pd at 2.88 Å, 4 Au at 2.93 Å and 4 Ag at 3.00 Å", "Au": "4 Al at 2.70 Å, 4 Ag at 2.93 Å, 4 Au at 3.00 Å and 1 Pd at 3.07 Å", "Al": "4 Pd at 2.54 Å, 4 Au at 2.70 Å and 4 Al at 3.00 Å"}, "shortest_distances_of_other_pairs_Å": {"Ag–Al": 3.35}, "lowest_mixture_of_other_formulas": [{"formula": "AgAu", "space_group": "P4/mmm", "share_of_atoms": 0.5, "formation_energy_eV_per_atom": -0.079, "structure_is_by_analogy": true}, {"formula": "PdAl", "space_group": "P2_13", "share_of_atoms": 0.5, "formation_energy_eV_per_atom": -0.926, "structure_is_from": "the Materials Project"}], "energy_above_that_mixture_meV_per_atom": 60}, "notes_on_the_results": {"notes": ["No lower state came from starting with parallel spins."]}, "run_times": {"relaxation_and_ground_state": ["The learned potential PET-MAD, first guess at the structure, which DFT may not use (4 atoms): 11 s on 4 vCPUs (Intel Xeon).", "r²SCAN single point, 4 runs (4 atoms): from 5 s (486 k-points, light settings) to 11 s (486 k-points, spin-polarised, light settings) on 4 vCPUs (AMD EPYC), summing to 31 s.", "r²SCAN relaxation (4 atoms, 588 k-points, 6 steps): 16 s on 4 vCPUs (AMD EPYC).", "r²SCAN relaxation (4 atoms, 3,388 k-points, 5 steps): 16 s on 16 vCPUs (AMD EPYC).", "r²SCAN single point with band energies (4 atoms, 648 k-points, bands at 313 k-points): 14 s on 4 vCPUs (AMD EPYC).", "r²SCAN single point with density of states (4 atoms, 2,250 k-points): 18 s on 4 vCPUs (AMD EPYC).", "r²SCAN+SOC single point with density of states (4 atoms, 2,250 k-points): 19 s on 16 vCPUs (AMD EPYC).", "Together these used 15 vCPU-minutes."]}}